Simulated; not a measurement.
{"property": "binding energies and charge levels of a defect pair", "host": "wurtzite GaN", "formula": "GaN", "space_group": "P6_3mc", "defect": "Mg on a site of Ga next to Si on a site of Ga", "symbol": "Mg_Ga–Si_Ga", "method": "The defects' values and the gaps are calculated by DFT, and not measured. The main ones are the hybrid HSE06's, with r²SCAN's beside them where those were obtained. The program is the DFT code, a plane-wave PAW code, at 420 eV, with one mean-value k-point in each supercell. In every functional the cell is held at r²SCAN's lattice, and the host's sites and the distances between them are r²SCAN's. At each charge r²SCAN relaxed many starts in the small cell (sites, bonds made or broken, spins and random moves), and the best of those in the main cell. HSE06 then relaxed the best few at the charges that might be stable, with further starts where a carrier might settle on one atom. Charged cells have Kumagai and Oba's correction (Phys. Rev. B 89, 195205), by our own code, with the static permittivity. Band edges are the perfect crystal's in the same functional, a hybrid's from a coarse mesh plus r²SCAN's change to a fine one, and they aren't shifted to the measured gap. As a check of the size, r²SCAN's lowest structures were relaxed again in the large cell. There is no spin–orbit coupling, dispersion term or vibrational energy. Each run's spin is collinear and fixed. Open shells with no net spin were tried only on dangling bonds in a covalent crystal, or where some moments had turned over by themselves. Holes on separate anions were mostly tried only with parallel spins, so their net spin is undecided.", "known_error": "Against 60 measured levels of pairs, most of them in Si and none a deep one in an oxide, this method's HSE06 missed by 0.09 eV on average and by at most 0.42, so close levels or spins may be in the wrong order, and 14 of the 60 came out metastable or at or beyond a band's edge. Against 18 measured binding energies HSE06 missed by 0.21 eV on average and by at most 0.74, nearly always binding too strongly. Other functionals' values weren't checked against measurements. Levels in wide-gap oxides and nitrides are probably less sure, since they move with the share of exact exchange. The large cell moved about 95% of r²SCAN's levels and bindings by 0.09 eV or less, though it tends to move a layered host's further. Searching 61 defects again, with three times the random moves, found a lower state in HSE06 for 5 of them, by 0.2 to 0.5 eV, and at 7 of 183 stable charges.", "definitions": "The two parts are nearest neighbours of their kinds of site, and an interstitial lies beside its partner or on an atom beside it. A binding energy is the separate parts' energy less the pair's, so it's positive where they attract. At a fixed charge the parts share it in the cheapest way that their counted states allow, which may leave a hole (h⁺) or an electron (e⁻) to the crystal. At a given Fermi level each has its own stable charge, and electrons come and go at that level. A neutral defect is the lowest of its neutral state and its charged ones with their carriers given to the crystal, at the band's edge or self-trapped. Each charge has the lowest sites, shape and spin that were found for it, so a level may join states on unlike sites. Levels are thermodynamic. Stable charges, structures and unlabelled values are HSE06's. A level at or just beyond an edge is of a localised state, and may lie inside the real gap, above all where HSE06's is too narrow. Another functional's values are for the same charges, from its own valence band, and may lie outside its own gap. They're left out where no such state was obtained in it, or its lowest isn't counted. A state isn't counted if a carrier has over 30% of its weight spread on the far half of the atoms, so shallow, hydrogen-like levels are missing, and such a donor or acceptor shows as charged across the gap. Nor is one in which the host breaks down at an extreme charge, by joining its anions with more holes than the parts bring or by further atoms leaving their sites, though most that have a milder charge's shape do count, as do most pairs with v_O at +2. Such states weren't searched in full. A state's energy is its cell's less the perfect cell's, with its electrons exchanged at the valence band's top and no reservoir for its atoms. Its nearest atoms are in Å from its middle. An atom's moment is the spin in its share of the cell, which can be a neighbour's dangling bond's. A small v is a vacancy.", "notes_with_values_in_HSE06_unless_they_name_another_method": [], "band_gap_eV": {"HSE06": 3.2, "r2SCAN": 2.35}, "binding_energies": {"at_fixed_charge": [{"reaction": "Mg_Ga(-1) + Si_Ga(+1) → Mg_Ga–Si_Ga(0)", "binding_eV": {"HSE06": 0.57, "r2SCAN": 0.56, "r2SCAN_in_the_large_cell": 0.55}}], "by_fermi_level_in_HSE06": [{"fermi_level": "the valence band's top", "reaction": "Mg_Ga(0) + Si_Ga(+1) + e⁻ → Mg_Ga–Si_Ga(0)", "binding_eV": {"HSE06": 0.44}}, {"fermi_level": "mid-gap", "reaction": "Mg_Ga(-1) + Si_Ga(+1) → Mg_Ga–Si_Ga(0)", "binding_eV": {"HSE06": 0.57}}, {"fermi_level": "the conduction band's bottom", "reaction": "Mg_Ga(-1) + Si_Ga(+1) → Mg_Ga–Si_Ga(0)", "binding_eV": {"HSE06": 0.57}}], "between_neutral_defects_in_HSE06": {"binding_eV": {"HSE06": 3.64}, "with_their_carriers_in_the_crystal": ["Si_Ga(+1)"]}, "further_apart_in_r2SCAN": {"charge": 0, "about": "Some pairings beyond nearest neighbours, on the nearest pair's kinds of site, each relaxed once at its spin, with no search. A negative energy means that it's bound more strongly.", "pairings": [{"sites_apart_Å": 4.5, "energy_above_the_nearest_pair_eV": {"r2SCAN": 0.22}}, {"sites_apart_Å": 4.5, "energy_above_the_nearest_pair_eV": {"r2SCAN": 0.23}}, {"sites_apart_Å": 4.5, "energy_above_the_nearest_pair_eV": {"r2SCAN": 0.24}}]}}, "stable_charges_in_HSE06": [0], "charge_transition_levels": [], "parts_alone": {"Mg_Ga": {"stable_charges_in_HSE06": [0, -1], "charge_transition_levels": [{"transition": "(0/-1)", "above_valence_band_eV": {"HSE06": 0.13}, "below_conduction_band_in_HSE06_eV": 3.07}]}, "Si_Ga": {"stable_charges_in_HSE06": [1], "charge_transition_levels": []}}, "states": [{"method": "HSE06", "charge": 1, "stable_for_fermi_levels_eV": null, "net_spin_μB": 1, "structure": "One Mg lies on a 4-fold site of Ga, with 4 N at 2.01 to 2.13 Å. One Si lies on a 4-fold site of Ga, with 4 N at 1.74 to 1.79 Å. Those two atoms are 3.18 Å apart. Its largest moments, in μB, are 0.49 on N.", "energy_eV": {"HSE06": 5004.871}, "of_which_Kumagai_Oba_correction_eV": 0.089}, {"method": "HSE06", "charge": 0, "stable_for_fermi_levels_eV": [0.0, 3.2], "net_spin_μB": 0, "structure": "One Mg lies on a 4-fold site of Ga, with 4 N at 2.02 to 2.10 Å. One Si lies on a 4-fold site of Ga, with 4 N at 1.74 to 1.80 Å. Those two atoms are 3.18 Å apart.", "energy_eV": {"HSE06": 5004.636}, "of_which_Kumagai_Oba_correction_eV": 0, "nearest_atoms": ["Mg 0.81 1.37 0.00", "Si -0.81 -1.37 0.00", "N -0.86 0.26 -0.60", "N -2.26 -2.25 -0.57", "N 0.66 -2.22 -0.57", "N -0.79 -1.38 1.80", "N 2.47 0.43 -0.65", "N 0.80 3.30 -0.65", "N 0.81 1.38 2.04"]}], "search": {"charges_tried": [-2, -1, 0, 1, 2], "r2SCAN_relaxations_in_the_small_cell": 235, "r2SCAN_relaxations_in_the_main_cell": 5, "HSE06_relaxations": 3}, "host_crystal": {"lattice": "relaxed in r²SCAN", "primitive_cell_Å": ["3.1830 0.0000 0.0000", "-1.5915 2.7566 0.0000", "0.0000 0.0000 5.1833"], "atoms_Å": ["Ga 0.0000 1.8377 0.0001", "Ga 1.5915 0.9189 2.5917", "N 0.0000 1.8377 1.9530", "N 1.5915 0.9189 4.5447"], "static_permittivity_in_r2SCAN_xx_yy_zz": [9.6, 9.6, 10.6], "supercells": {"small": {"atoms": 72, "nearest_image_Å": 9.9}, "main": {"atoms": 156, "nearest_image_Å": 12.6, "matrix": [[3, -1, 1], [-2, -3, 2], [1, -2, -2]], "k_point": [0.23, 0.27, 0.25]}, "large": {"atoms": 312, "nearest_image_Å": 16.4}}}, "run_times": ["search of many r²SCAN relaxations, four at a time, in the small cell, 9 runs (72 atoms): 618 to 1,051 s each on 16 vCPUs (AMD EPYC).", "r²SCAN relaxation, in the main cell, 10 runs: 49 to 191 s each on 8 vCPUs (AMD EPYC).", "HSE06 band edges, in the primitive cell (4 atoms): 11 s on 32 vCPUs (AMD EPYC).", "r²SCAN band edges, in the primitive cell, 2 runs (4 atoms): 6 to 9 s each on 32 vCPUs (AMD EPYC).", "HSE06 relaxation, in the main cell, 4 runs: 6 to 25 s each on one H100.", "r²SCAN relaxation, in the large cell: 58 s on 32 vCPUs (AMD EPYC).", "r²SCAN relaxation, in the large cell: 5 s on one H100."]}